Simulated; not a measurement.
{"material": "A free film of polar orthorhombic (Pca2₁) Hf0.5Zr0.5O2 with (111) faces, 2 layers of cations thick, in a 1×2 cell, at its crystal's own lattice, with 1 × (O²⁻ added on the polarisation's positive face and O²⁻ taken off on its negative one) in the cell", "series": ["A free film of polar orthorhombic (Pca2₁) Hf0.5Zr0.5O2 with (111) faces, in a 1×2 cell, at its crystal's own lattice, with 1 × (O²⁻ added on the polarisation's positive face and O²⁻ taken off on its negative one) in the cell. What changes is the thickness.", "A free film of a compound in the phase polar orthorhombic (Pca2₁) with (111) faces, 2 layers of cations thick, in a 1×2 cell, at its crystal's own lattice, with 1 × (O²⁻ added on the polarisation's positive face and O²⁻ taken off on its negative one) in the cell. What changes is the compound."], "method": "Plane-wave PAW DFT in VASP 6.6.1, with static nuclei and a 600 eV cutoff, on a neutral periodic film of Zr8Hf8O32 with 14 Å of vacuum and a dipole correction. It was cut from the crystal's r²SCAN+rVV10 structure (indexed on a cell of 5.248, 5.039 and 5.061 Å at 90.0°, 90.2° and 90.0°), with a face of 7.142 × 14.551 Å at 60.9°. Hf and Zr fill alternate planes, which cross the film. Energies are on a 1×1 k-mesh that is shifted off Γ. Levels are on a 2×1 one with Γ, which can miss a band's edge, and so are HSE06's energies, as differences from r²SCAN+rVV10's. One-shot HSE06 is HSE06's energy and levels on r²SCAN+rVV10's orbitals, without self-consistency. There is no vibrational energy, substrate or electrode. The learned potential PET-MAD, with an electrostatic term of ours, relaxed 738 arrangements of a face on 1 cut of the crystal, with the inside held, and then 51 whole films. It also relaxed 7 starts made from the forms that like films take at another thickness or strain, in a smaller cell or in a like compound, or from its own with Hf and Zr exchanged. With steps from PET-MAD, r²SCAN+rVV10 relaxed 5 structures, and this is the lowest that keeps the phase. The others ended -2.20, -2.85, -2.86 and -4.24 eV from it. One that only DFT keeps may have little or no barrier against leaving its phase. No larger cell was searched, and no other phase unless this film or a like one fell into it. Its cations were cut only as they can be in the face's smallest cell. Every atom was free, with no symmetry. The other functionals' values are single points on that structure and on its crystal's. By our own marks, a film keeps its phase if at most a twentieth of its middle layers' bonds break, as few are new, and as vectors they lie within 0.35 Å of the crystal's on average. A bond that moves by over 1.2 Å counts as broken.", "known_errors": ["We have no measured energy for this sort of ending.", "The crystals' ionisation energies in HSE06, one-shot or self-consistent, against 9 from photoemission on oxides and GaN: 7% off on average (our mark is 10%), and 3 are too large in size; the changes between them are 71% off (mark 50%), and 24 of 27 go the right way. This missed our marks.", "A search with twice the effort, from another seed, found a lower form, by over 0.02 J/m², in 3 of 34 films with an ending or moved ions that keep their phase. The largest gain was 0.09 J/m², or 8% of their mean surface energy.", "The records give the forms so found, but a film with no such start may have missed as much.", "In PBEsol, Quantum ESPRESSO's energies for each area differ from VASP's by 1.1% on average, in 82 of our bare films.", "On average over the 306 of our bare Hf0.5Zr0.5O2 films that had both, one-shot HSE06 differs from self-consistent HSE06 by 0.2% in the energy for each area, +0.05 eV (+0.6%) in the ionisation energy and +0.13 eV (+2.4%) in the gap."], "doubts": ["Some of these results are doubtful; see the notes after them."], "thickness_at_the_crystal's_density_nm": 0.59, "r²SCAN+rVV10_phase": "Of the 62 bonds that its middle has as cut, it has broken 2, and it has made 0 new. As vectors they lie 0.30 Å from the crystal's. The coordination there is 5.4. So it keeps its phase. It is only metastable, as another film that was found lies 4.24 eV a cell (265 meV per cation) lower in r²SCAN+rVV10, at the same lattice. Of the 62 bonds that that one's middle has as cut, it has broken 13, and it has made 2 new. As vectors they lie 0.73 Å from the crystal's. The coordination there is 5.6. So it has left its phase, as it was cut.", "energies": {"about": "The film's energy over that of its crystal, for the area of its two faces, so it's their mean.", "surface_energy_J_per_m2": {"r²SCAN+rVV10": 1.758, "r²SCAN": 1.526, "PBEsol": 1.446, "LDA": 1.687, "one-shot HSE06": 1.415, "HSE06": 1.412, "spread_as_percent_of_the_main_value": 20}, "the_compound's_usual_phase": "monoclinic (P2₁/c)", "the_film's_energy_over_that_phase's_crystal_meV_per_cation": {"r²SCAN+rVV10": 1283.8, "r²SCAN": 1135.1, "PBEsol": 1079.6, "LDA": 1237.9, "one-shot HSE06": 1068.2, "HSE06": 1066.3}, "its_own_crystal's_part_of_that_meV_per_cation": {"r²SCAN+rVV10": 38.7, "r²SCAN": 54.6, "PBEsol": 55.2, "LDA": 43.3, "one-shot HSE06": 66.1, "HSE06": 66.5}, "energy_of_the_change_from_the_bare_film_eV": {"for": "each pair of charges", "r²SCAN+rVV10": 2.586, "r²SCAN": 2.558, "PBEsol": 2.376, "LDA": 2.407, "one-shot HSE06": 2.565, "HSE06": 2.561, "methods_agree_on_the_sign": "yes"}}, "r²SCAN+rVV10_stress": {"about": "The film's stress beyond its crystal's, as the mean of its two faces. It's positive where a face would shrink, and x is along the cell's first axis.", "surface_stress_N_per_m": {"xx": 4.14, "yy": 1.91, "xy": 0.95}}, "r²SCAN+rVV10_polarisation": {"the_crystal's_bound_charge_by_formal_charges": "1.73 e on each face of the cell (31 μC/cm²), positive on the bottom", "opposite_charge_of_the_moved_ions_e": 2, "cations'_mean_shift_against_the_anions_along_x_y_and_the_normal_A": {"in_the_crystal": [0.204, -0.127, -0.16], "in_the_film's_middle": [0.199, -0.111, -0.152]}, "about_that_shift": "The film's is only rough, and can be about 0.1 Å off. It's taken from the anions that are bonded to its middle cations, so it weighs them unevenly and takes in the next layers too."}, "levels_eV": {"the_top's_vacuum_over_the_bottom's": {"r²SCAN+rVV10": -0.41, "r²SCAN": -0.41, "PBEsol": -0.38, "LDA": -0.37, "HSE06": -0.45}, "about_the_edges": "Against the vacuum beside each face. The film's own edges are its last filled and first empty levels, wherever in the film they lie. The crystal's edges are those of the bulk, placed by the mean potential at the middle layers' cations, so they leave out surface states and confinement.", "the_film's_own_edges": {"r²SCAN+rVV10": {"top": {"ionisation_energy": 6.18, "electron_affinity": 3.23}, "bottom": {"ionisation_energy": 6.59, "electron_affinity": 3.64}, "gap": 2.95}, "one-shot HSE06": {"top": {"ionisation_energy": 6.93, "electron_affinity": 2.88}, "bottom": {"ionisation_energy": 7.34, "electron_affinity": 3.3}, "gap": 4.04}, "HSE06": {"top": {"ionisation_energy": 6.82, "electron_affinity": 2.94}, "bottom": {"ionisation_energy": 7.27, "electron_affinity": 3.39}, "gap": 3.88}}, "the_crystal's_edges": {"r²SCAN+rVV10": {"top": {"ionisation_energy": 6.95, "electron_affinity": 2.4}, "bottom": {"ionisation_energy": 7.36, "electron_affinity": 2.81}, "gap": 4.55}, "one-shot HSE06": {"top": {"ionisation_energy": 7.7, "electron_affinity": 1.92}, "bottom": {"ionisation_energy": 8.12, "electron_affinity": 2.34}, "gap": 5.78}, "HSE06": {"top": {"ionisation_energy": 7.65, "electron_affinity": 1.97}, "bottom": {"ionisation_energy": 8.1, "electron_affinity": 2.42}, "gap": 5.69}}, "change_in_the_crystal's_ionisation_energy_from_the_bare_film_as_the_faces'_mean": {"r²SCAN+rVV10": -0.09, "one-shot HSE06": -0.08, "HSE06": -0.08, "methods_agree_on_the_sign": "yes"}}, "r²SCAN+rVV10_structure": {"about": "Coordinations are Hoppe's effective ones, with their weighted bond lengths. An anion's charge is Bader's, with its hydrogens'. A face's anions are those down to 1.2 Å under its outer layer of cations.", "space_group_within_0.05_A": "P1", "its_cut_leaves_two_like_faces": false, "the_crystal": {"coordination": 6.8, "bond_A": 2.139, "bader_charge_e": 2.67, "anions": ["8 O on 3 cations at 2.11 Å, -1.33 e", "8 O on 4 cations at 2.18 Å, -1.35 e"]}, "layers_of_cations_from_the_top": {"coordination": [5.4, 5.5], "bond_A": [2.08, 2.123], "bader_charge_e": [2.61, 2.64]}, "spacings_between_them_A": [2.958], "their_changes_from_the_crystal's_percent": [0.3], "each_face's_anions_and_any_foreign_ones_inside": {"top": ["3 O on 2 cations at 2.00 Å, -1.26 e", "10 O on 3 cations at 2.13 Å, -1.33 e", "2 O on 4 cations at 2.18 Å, -1.33 e"], "bottom": ["5 O on 2 cations at 2.03 Å, -1.27 e", "8 O on 3 cations at 2.15 Å, -1.32 e", "4 O on 4 cations at 2.21 Å, -1.34 e"]}, "cell_A": [[7.142, 0.0, 0.0], [7.083, 12.71, 0.0], [0.0, 0.0, 19.4]], "fractional_positions": {"O": "0.2265 0.6677 0.6381; 0.7174 0.5096 0.6287; 0.7448 0.0205 0.6265; 0.2846 0.1835 0.6248; 0.3155 0.9601 0.6188; 0.2751 0.4589 0.6187; 0.7876 0.6980 0.6149; 0.1408 0.8442 0.5884; 0.0818 0.3687 0.5832; 0.6655 0.3262 0.5668; 0.6687 0.8697 0.5467; 0.0677 0.1207 0.5390; 0.5146 0.6632 0.5300; 0.1027 0.6132 0.5286; 0.5436 0.1558 0.5244; 0.9144 0.5041 0.4880; 0.3585 0.8665 0.4856; 0.9129 0.9957 0.4836; 0.3629 0.3533 0.4801; 0.9723 0.2937 0.4786; 0.4667 0.5150 0.4774; 0.4386 0.0303 0.4657; 0.9917 0.7876 0.4617; 0.7835 0.6914 0.4191; 0.7483 0.2125 0.4145; 0.2920 0.2093 0.3925; 0.3308 0.6793 0.3887; 0.7736 0.4401 0.3887; 0.7500 0.9548 0.3786; 0.0821 0.0308 0.3774; 0.1679 0.4901 0.3754; 0.4318 0.8543 0.3619", "Zr": "0.4322 0.5452 0.5902; 0.4751 0.8000 0.5789; 0.4797 0.0386 0.5779; 0.4004 0.2974 0.5770; 0.1198 0.1331 0.4299; 0.1313 0.6239 0.4257; 0.1021 0.3843 0.4155; 0.1570 0.8807 0.4070", "Hf": "0.9492 0.5347 0.5868; 0.9855 0.2644 0.5805; 0.0069 0.9984 0.5780; 0.9850 0.7583 0.5701; 0.6498 0.3598 0.4521; 0.6243 0.6021 0.4354; 0.6348 0.8637 0.4279; 0.6385 0.0982 0.4264"}}, "notes_on_the_results": {"doubts": ["Any faces with which it leaves its phase are passed over, so its faces needn't be those that it has at other thicknesses.", "Its polar shift is only rough, and can be off by up to 40% of the crystal's. It's taken from its middle cations' bonded anions alone, as the film is too thin or too rearranged for their whole cages.", "No barrier towards the lower film was calculated, so this one may only rest on a shoulder on the way there."]}, "run_times": ["a crystal's r²SCAN+rVV10 relaxation in VASP, with steps from PET-MAD, 5 runs (12 to 24 atoms): 246 to 776 s each on 16 vCPUs (AMD EPYC, Intel Xeon).", "a search of the faces with the learned potential PET-MAD, 5 runs (24 to 48 atoms): 130 to 647 s each on 16 vCPUs (AMD EPYC, Intel Xeon).", "a film's r²SCAN+rVV10 relaxation in VASP, with steps from PET-MAD, 7 runs (48 atoms): 316 to 2,166 s each on 16 vCPUs (AMD EPYC, Intel Xeon).", "relaxations with the learned potential PET-MAD, 3 runs (24 to 48 atoms): 29 to 67 s each on 8 vCPUs (AMD EPYC, Intel Xeon).", "a film's single points in VASP, in r²SCAN+rVV10, r²SCAN, PBEsol and the LDA, with Bader's charges by critic2 (48 atoms): 677 s on 16 vCPUs (AMD EPYC).", "a film's one-shot HSE06 single point in VASP, after one in r²SCAN+rVV10 (48 atoms): 482 s on 32 vCPUs (AMD EPYC).", "a film's HSE06 single point in VASP, after one in r²SCAN+rVV10 (48 atoms): 1,761 s on 32 vCPUs (Intel Xeon).", "a crystal's single points in VASP, in r²SCAN+rVV10, r²SCAN, PBEsol and the LDA, with Bader's charges by critic2, 2 runs (12 to 24 atoms): 248 to 515 s each on 8 vCPUs (AMD EPYC).", "a crystal's one-shot HSE06 single point in VASP, after one in r²SCAN+rVV10 (24 atoms): 359 s on 16 vCPUs (AMD EPYC).", "a crystal's HSE06 single point in VASP, after one in r²SCAN+rVV10, 4 runs (12 to 24 atoms): 929 to 3,466 s each on 32 vCPUs (AMD EPYC).", "a crystal's single points in VASP, in r²SCAN+rVV10, r²SCAN, PBEsol and the LDA, with Bader's charges by critic2, 2 runs (12 atoms): 169 to 322 s each on 16 vCPUs (AMD EPYC).", "a crystal's one-shot HSE06 single point in VASP, after one in r²SCAN+rVV10, 3 runs (12 atoms): 174 to 248 s each on 8 vCPUs (AMD EPYC).", "a film's r²SCAN+rVV10 relaxation in VASP, with steps from PET-MAD (24 atoms): 508 s on 8 vCPUs (AMD EPYC).", "a film's single points in VASP, in r²SCAN+rVV10, r²SCAN, PBEsol and the LDA, with Bader's charges by critic2 (24 atoms): 509 s on 8 vCPUs (AMD EPYC).", "a film's one-shot HSE06 single point in VASP, after one in r²SCAN+rVV10 (24 atoms): 212 s on 16 vCPUs (Intel Xeon).", "a film's HSE06 single point in VASP, after one in r²SCAN+rVV10 (24 atoms): 1,922 s on 16 vCPUs (AMD EPYC)."]}